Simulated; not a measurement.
{"formula": "Nb6ZnIn", "space_group": "Cmmm", "property": "orbital make-up of the electronic states", "method": {"name": "r²SCAN, with Löwdin's projections of the states", "program": "our DFT code", "known_error": "In our tests on 61 crystals, our DFT code and VASP agreed within 0.05 eV on a centre and 1 point on a share nine times in ten, but another choice of orbitals often changes a share by 10 to 60% of itself, and typically moves a centre by 0.1 eV, or by 0.3 for an early metal's d and 0.7 for a metal's p."}, "notes": ["Our DFT code projects the states on free atoms' orbitals, made orthogonal by Löwdin's method, and our own script averages over energy, so counts and shares are approximate.", "A shell's centre is the mean energy of the middle 80% of its filled states, over all its element's atoms, and its marks are the means around their 10% and 90% points. Its count includes its share of the bonds, so a formally empty shell has one too.", "In our tests against measurement (in arXiv:1505.05245 and arXiv:2007.11150), r²SCAN put the d states of Zn and Cd 1.6 to 3.2 eV too high.", "Energies are from the Fermi level, and states are counted down to −17 eV. A shell may have gaps between its marks, so its centre is a mean and needn't be a level. Weight in a distant band can pull a mark far out, and the centre too.", "Densities of states are of both spins, and are converged to about 5%, except beside narrow peaks and in dips. Those at the Fermi level are averaged over about 0.1 eV, so beside a steep edge they take in its tail.", "The rest of the states lies in shells that aren't named, such as most elements' outer s, or in no orbital, as between the atoms. Most metals' empty p shells aren't projected on, so their neighbours' counts and shares take in part of that weight.", "These states are calculated without spin–orbit coupling, which would split In 5p."], "values": {"filled_shells": {"Nb 4d": {"electrons_per_atom": 4.3, "centre_eV": -1.8, "lower_mark_eV": -3.9, "upper_mark_eV": -0.4}, "Zn 3d": {"electrons_per_atom": 9.9, "centre_eV": -7.04, "lower_mark_eV": -7.1, "upper_mark_eV": -6.9}, "In 5s": {"electrons_per_atom": 1.0, "centre_eV": -6.64, "lower_mark_eV": -7.6, "upper_mark_eV": -3.9}, "In 5p": {"electrons_per_atom": 2.4, "centre_eV": -2.61, "lower_mark_eV": -4.6, "upper_mark_eV": -0.6}}, "states_at_the_fermi_level_per_eV_per_atom": 0.64, "mean_states_per_eV_per_atom_in_ranges_from_the_fermi_level": {"−1.5 to 0 eV": 1.08, "−0.3 to 0 eV": 0.87, "0 to 0.3 eV": 0.63, "0 to 1.5 eV": 0.66}, "shares_at_the_fermi_level_percent": {"Nb 4d": 80, "In 5p": 6, "In 5s": 1, "the rest": 13}, "states_at_the_fermi_level_per_eV_per_atom_of_its_element": {"Nb 4d": 0.68, "Zn 3d": 0.018, "In 5s": 0.033, "In 5p": 0.28}}, "structure": {"cell": {"a": 7.217, "b": 8.925, "c": 4.433}, "sites": [["Nb", "4e", 0.25, 0.25, 0], ["Nb", "4h", 0.2358, 0, 0.5], ["Nb", "4j", 0, 0.2519, 0.5], ["Zn", "2a", 0, 0, 0], ["In", "2b", 0.5, 0, 0]], "relaxed_in": "r²SCAN", "starting_structure": "a calculated one from the Alexandria database"}, "ground_state": {"method": "r²SCAN", "program": "our DFT code", "energy_above_hull_meV_per_atom": 49, "magnetic_order": "none"}, "notes_on_the_results": {"notes": ["Within 1.5 eV of the Fermi level the density of states, per eV and atom and averaged over about 0.1 eV, is highest (1.47) at −1.20 eV. It stays above half of that from −2.98 to −0.08 eV, which reaches beyond those 1.5 eV. Within 1.5 eV of the Fermi level it is lowest (0.50) at +0.80 eV."]}, "run_times": {"this_property": ["Our DFT code, r²SCAN single point with density of states (8 atoms, 392 k-points, 2,160-point k-mesh for the density of states): 22 s on 16 vCPUs (AMD EPYC)."]}}